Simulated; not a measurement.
{"formula": "BaSnS2", "space_group": "P2_1/c", "property": "relaxed structure and ground state", "method": {"name": "RPBE", "program": "dft", "in_general": "The crystal is relaxed with density functional theory in a plane-wave PAW code, using RPBE, a GGA functional, with spin. DFT starts from a learned potential's guess (PET-MAD or PET-OMat) where that lies near the starting structure, and from the starting structure too where the guess goes far. A few collinear magnetic orders are tried wherever a moment survives, and the relaxation keeps the starting symmetry unless such an order lowers it. All this is at 0 K, for perfectly ordered crystals, without zero-point energy, spin–orbit coupling, a Hubbard U or long-range dispersion forces."}, "structure": {"cell": {"a": 6.315, "b": 12.951, "c": 6.424, "beta": 92.77}, "sites": [["Ba", "4e", 0.0155, 0.1263, 0.257], ["Sn", "4e", 0.5111, 0.6383, 0.74], ["S", "4e", 0.073, 0.1244, 0.7564], ["S", "4e", 0.486, 0.6623, 0.1504]], "relaxed_in": "RPBE", "starting_structure": "a measured one from the Crystallography Open Database", "before_relaxation": {"space_group": "P2_1/c", "cell": {"a": 6.085, "b": 12.14, "c": 6.236, "beta": 97.06}, "sites": [["Ba", "4e", 0.0567, 0.1204, 0.2589], ["Sn", "4e", 0.4588, 0.6307, 0.6982], ["S", "4e", 0.1249, 0.1239, 0.7668], ["S", "4e", 0.4301, 0.6619, 0.1084]]}}, "values": {"volume_Å3_per_atom": 32.8, "density_g_per_cm3": 4.05, "formation_energy_eV_per_atom": -1.278, "band_gap_eV": 1.69, "least_direct_gap_eV": 1.72, "magnetic_order": "none"}, "measured": ["Measured at an unlisted temperature: a = 6.085 Å, b = 12.140 Å, c = 6.236 Å and β = 97.06° (Iglesias and Steinfink, Acta Crystallographica B 29, 1480, 1973; COD 2106986). The relaxed volume is 14.8% larger. In the measured cell, the relaxed fractional coordinates put the farthest atom 0.40 Å from its measured place."], "notes_on_the_results": {"notes": ["Relaxed BaSnS₂: space group P2_1/c, 16 atoms in the primitive cell, 32.80 Å³ per atom, 4.05 g/cm³", "Neighbours: Ba has 6 S at 3.21 to 3.29 Å [BaS₆ octahedron, angles 75 to 110°]. Sn has 3 S (1 at 2.63, 1 at 2.65 and 1 at 2.67 Å) [SnS₃ trigonal pyramid]. S1 has 1 Sn at 2.63 Å and 4 Ba (1 at 3.21, 2 at 3.25 and 1 at 3.29 Å). S2 has 2 Sn at 2.65 and 2.67 Å (109° apart) and 2 Ba at 3.21 and 3.28 Å.", "DFT ends in this structure from a learned potential's guess, which lay near the starting structure.", "Formation energy: −1.278 eV per atom, from bcc Ba (space group Im-3m), grey Sn (space group Fd-3m) and orthorhombic S₈ (space group Fddd).", "Magnetism: no moments survive from a start with parallel spins.", "Band gap (RPBE): 1.69 eV, indirect, from a point near k = (0.48, 0, −0.38) to the zone-boundary point k = (0.5, 0, 0). The least direct gap is 1.72 eV, at the zone-boundary point k = (0.5, 0, 0). Here k is in the reciprocal axes of the conventional cell."]}, "run_times": {"this_calculation": ["RPBE single point, 2 runs (16 atoms): 11 s (18 k-points, spin-polarised) and 18 s (72 k-points) on 4 vCPUs (AMD EPYC).", "RPBE relaxation (16 atoms, 18 k-points, 8 steps): 17 s on 4 vCPUs (AMD EPYC).", "RPBE single point with band energies, 3 runs (16 atoms, 18 k-points): from 6 s (bands at 45 k-points) to 15 s (bands at 43 k-points) on 16 vCPUs (AMD EPYC), summing to 29 s.", "Together these used 11 vCPU-minutes."]}}